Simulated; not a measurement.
{"formula": "C3H9N9O", "space_group": "P2_1", "property": "effective masses", "method": {"name": "r²SCAN+rVV10 without spin–orbit coupling or phonons, as the bare bands' conductivity masses, averaged over each edge's carriers at 300 K", "program": "The DFT code and BoltzTraP2 26.3.1"}, "notes": ["A carrier's mass is the harmonic mean over directions.", "The distance to the next band is the least at one k-point, among the states within 0.1 eV of the edge.", "Values are capped at 50 mₑ. A heavier mass is only rough, and the interpolation's noise can make it far too light.", "Coordinates of k are in the reciprocal axes of the conventional cell.", "The remaining notes are on the crystal's structure and ground state.", "In a crystal of molecules, the gap in r²SCAN+rVV10 was typically 35 to 45% narrower than by G₀W₀ in our tests."], "structure": {"cell": {"a": 7.231, "b": 4.614, "c": 11.276, "beta": 101.1}, "sites": [["C", "2a", 0.0929, 0, 0.2024], ["C", "2a", 0.2326, 0.4948, 0.9091], ["C", "2a", 0.2724, 0.6168, 0.5705], ["H", "2a", 0.0336, 0.3322, 0.0858], ["H", "2a", 0.1166, 0.3334, 0.4543], ["H", "2a", 0.1127, 0.2068, 0.7748], ["H", "2a", 0.1925, 0.6971, 0.3342], ["H", "2a", 0.265, 0.3294, 0.1722], ["H", "2a", 0.3492, -0.0273, 0.3125], ["H", "2a", 0.3595, 0.3127, 0.4636], ["H", "2a", 0.412, 0.2093, 0.8449], ["H", "2a", 0.485, 0.933, 0.0382], ["O", "2a", 0.2151, 0.6983, 0.9774], ["N", "2a", 0.0812, 0.3793, 0.8275], ["N", "2a", 0.1345, 0.2427, 0.1501], ["N", "2a", 0.1329, 0.7655, 0.6047], ["N", "2a", 0.2189, 0.9334, 0.6958], ["N", "2a", 0.221, 0.8707, 0.2842], ["N", "2a", 0.2465, 0.4328, 0.4743], ["N", "2a", 0.4003, 0.8906, 0.7159], ["N", "2a", 0.3958, 0.3555, 0.9095], ["N", "2a", 0.4399, 0.6892, 0.6378]], "relaxed_in": "r²SCAN+rVV10", "starting_structure": "a calculated one from the Materials Cloud three-dimensional crystals database, as copied in the data set Massive Atomic Diversity"}, "values": {"electron_mass_mₑ": 5.4, "electron_masses_by_direction_mₑ": {"at 2° from a": 2.5, "along b": 9.7, "at 2° from the normal to the ab plane": 17}, "electron_density_of_states_mass_mₑ": 8.0, "effective_density_of_conduction_states_at_300_K_per_cm3": 5.7e+20, "conduction_bottom_at": "near k = (0, 0.31, 0.46)", "distance_to_the_next_conduction_band_eV": 0.0, "hole_mass_mₑ": 11, "hole_masses_by_direction_mₑ": {"along b": 3.6, "at 2° from a": "over 50", "at 2° from the normal to the ab plane": "over 50"}, "hole_density_of_states_mass_mₑ": 18, "effective_density_of_valence_states_at_300_K_per_cm3": 1.9e+21, "valence_top_at": "zone-boundary point k = (0.5, 0.5, −0.5)", "distance_to_the_next_valence_band_eV": 0.0}, "ground_state": {"method": "r²SCAN+rVV10", "program": "dft", "energy_above_hull_meV_per_atom": 94, "magnetic_order": "none"}, "notes_on_the_results": {"notes": ["Holes, whose edge lies at the zone-boundary point k = (0.5, 0.5, −0.5): 3.58 mₑ along b, 890 at 2° from a and 9500 at 2° from the normal to the ab plane, with a harmonic mean of 10.7. Their density-of-states mass, with all bands and valleys, is 18.0 mₑ. Two bands meet at the edge, to within 5 meV."], "on_the_method": {"known_error": "We have no test on crystals of molecules or on bands as narrow as its electrons' and holes', whose masses depend strongly on the functional, and whose real carriers often hop as small polarons."}}, "run_times": {"this_property": ["r²SCAN+rVV10 single point with band energies, 6 runs (44 atoms, 30 k-points): from 13 s (bands at 2 k-points) to 47 s (bands at 320 k-points) on 16 vCPUs (AMD EPYC), summing to 2.8 min.", "BoltzTraP2, band interpolation and Boltzmann transport (44 atoms, 6 bands, 352 irreducible k-points): 5 s on 4 vCPUs (AMD EPYC).", "Together these used 45 vCPU-minutes."]}}